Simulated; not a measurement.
{"formula": "Pd9ZnSb2", "space_group": "P4/mmm", "property": "electric field gradients and quadrupole couplings", "method": {"name": "r²SCAN", "program": "our DFT code", "known_error": "In our tests on 74 crystals, 83 quadrupole couplings of various elements lay typically 10% from the measured ones, and within 25% four times in five, though small ones can be far off."}, "notes": ["The gradients are for atoms at rest. Vzz is the tensor's principal value of largest size. A coupling is the size of eQVzz/h, for the isotope's tabulated quadrupole moment Q (Stone, IAEA, INDC(NDS)-0833, 2021). A site's number counts its element's sites in the structure's order.", "Spin–orbit coupling is left out, which can move the gradients at and beside Sb. In our tests it moved some heavy elements' by next to nothing, and Bi's in Bi₂Se₃ by over half."], "caution": "Some of these results are doubtful; see the notes after them.", "values": {"sites": {"Pd1": {"Vzz_1e21_V_per_m2": -3.45, "asymmetry": 0.0, "isotope": "105Pd", "quadrupole_coupling_size_MHz": 55.0, "highest_NQR_line_MHz": 16.5}, "Pd2": {"Vzz_1e21_V_per_m2": -8.74, "asymmetry": 0.09, "isotope": "105Pd", "quadrupole_coupling_size_MHz": 139, "highest_NQR_line_MHz": 41.8}, "Pd3": {"Vzz_1e21_V_per_m2": -9.5, "asymmetry": 0.0, "isotope": "105Pd", "quadrupole_coupling_size_MHz": 152, "highest_NQR_line_MHz": 45.5}, "Pd4": {"Vzz_1e21_V_per_m2": -6.66, "asymmetry": 0.17, "isotope": "105Pd", "quadrupole_coupling_size_MHz": 106, "highest_NQR_line_MHz": 31.7}, "Zn": {"Vzz_1e21_V_per_m2": 0.94, "asymmetry": 0.0, "isotope": "67Zn", "quadrupole_coupling_size_MHz": 2.78, "highest_NQR_line_MHz": 0.835}, "Sb": {"Vzz_1e21_V_per_m2": 0.62, "asymmetry": 0.0, "Vzz_axis": "along c", "isotope": "121Sb", "quadrupole_coupling_size_MHz": 8.14, "highest_NQR_line_MHz": 2.44}}}, "structure": {"cell": {"a": 3.985, "c": 11.828}, "sites": [["Pd", "1a", 0, 0, 0], ["Pd", "2e", 0, 0.5, 0.5], ["Pd", "2g", 0, 0, 0.3337], ["Pd", "4i", 0, 0.5, 0.1602], ["Zn", "1c", 0.5, 0.5, 0], ["Sb", "2h", 0.5, 0.5, 0.3213]], "relaxed_in": "r²SCAN", "starting_structure": "a calculated one from the Alexandria database"}, "ground_state": {"method": "r²SCAN", "program": "our DFT code", "energy_above_hull_meV_per_atom": 25, "magnetic_order": "none"}, "notes_on_the_results": {"notes": ["At Sb, a coarser mesh of k-points changes the gradient by 21%.", "By Löwdin's projections, Sb's p orbital along the axis of Vzz holds 1.03 electrons, and the two across it 1.03 each on average. These counts move charge from anions to cations, so they compare only between sites with like neighbours, and to about 0.03 electron. In our tests an imbalance of under 0.2 electron followed the gradient poorly.", "The gradient at Pd1, Pd2, Pd3 and Pd4 is what is left of large parts that cancel. In our repeats of gradients over 0.3 × 10²¹ V/m² that passed our other checks, our DFT code's and VASP's sizes differed by over a quarter at 3 of 36 sites of Pd and 12 of 55 of Pt.", "At Pd1, Pd2, Pd3, Pd4 and Zn, a coarser mesh of k-points may change the gradient by up to a quarter, or by 0.04 × 10²¹ V/m² where it is small."]}, "run_times": {"this_property": ["Our DFT code, r²SCAN single point with electric field gradients (12 atoms, 1,014 k-points): 13 s on 16 vCPUs (AMD EPYC).", "Our DFT code, r²SCAN single point with electric field gradients (12 atoms, 486 k-points): 31 s on 4 vCPUs (AMD EPYC).", "Our DFT code, r²SCAN single point (12 atoms, 486 k-points): 42 s on 4 vCPUs (AMD EPYC).", "Together these used 8.3 vCPU-minutes."]}}